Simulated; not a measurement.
{"formula": "TiGeO4", "space_group": "P2_1/c", "property": "point defect", "of": {"defect": "Pm on Ti's site"}, "method": {"name": "HSE06 supercell at one k-point, with the atoms held where r²SCAN left them after a search in PBEsol, and corrected for its size, with the 4f electrons of Pm held in the core, as many as Pm³⁺ has", "program": "VASP 6.6.1, with our DFT code for the band gap and the permittivities, and pydefect 0.10.1 for the correction", "known_error": "This sort of defect wasn't checked systematically, but donors' levels deeper than 0.1 eV were 0.3 eV from measured ones on average, and anion vacancies' 0.5 eV; any level at which the 4f shell of Pm gains or loses an electron is missing, and so is any charge that needs one; it binds localised holes less deeply than our study in r²SCAN, by up to 2 eV in the widest gaps."}, "notes": ["Charges from +1 to −1 were calculated, in a supercell of 96 atoms whose images lie 10.7 Å apart. There, at one mean-value k-point, away from Γ, VASP relaxed ten defect structures with PBEsol, and then, with r²SCAN, the best at each charge that the defect held. A relaxation stops, often at its first step in the second functional, once it is predicted to gain under 4 meV more in the first or 8 meV in the second, and that gain is counted. One that runs out of steps may have up to 50 meV left. The size correction (after Kumagai and Oba) uses a static permittivity of 33 to 188 by axis.", "The 4f electrons of Pm are held in the core, so any band edge, level or trapping that they would bring is left out.", "Only the nearest neighbours are listed, so longer bonds may be left out.", "In such a compound of Ti, HSE06's gap may be too wide as well as too narrow, and the levels' depths err with it.", "The remaining notes are on the crystal's structure and ground state.", "The gap in r²SCAN is typically 20 to 30% too narrow, by our tests."], "structure": {"cell": {"a": 5.373, "b": 4.492, "c": 5.347, "beta": 113.47}, "sites": [["Ti", "2a", 0, 0, 0], ["Ge", "2d", 0.5, 0, 0.5], ["O", "4e", 0.1603, 0.1864, 0.3554], ["O", "4e", 0.3534, 0.7023, 0.6571]], "relaxed_in": "r²SCAN", "starting_structure": "a calculated one from the Alexandria database"}, "values": {"host_band_gap_eV": 3.22, "stable_charges": [0, -1], "further_charges_may_be_stable": true, "transition_levels": [{"charges": "0/-1", "above_valence_band_eV": 0.38, "below_conduction_band_eV": 2.84}]}, "ground_state": {"method": "r²SCAN", "program": "our DFT code", "energy_above_hull_meV_per_atom": 46, "magnetic_order": "none"}, "notes_on_the_results": {"notes": ["VASP then ran HSE06 on two of the defect's structures and on the perfect cell, with the atoms held. Those are the states that were stable in r²SCAN or might become so, and the hybrid hasn't tested any other charge. The valence-band top is the perfect cell's highest level, moved by r²SCAN's step from its k-point to the true top, and the gap of 3.2 eV is HSE06's by our DFT code.", "As the Fermi level rises through the gap, the defect's charge goes from 0 to −1. (0/−1) lies 0.38 eV above the valence-band top and 2.84 eV below the conduction-band bottom. No positive state was found to be stable in the gap (but no starting structure put a second hole into the first one's distortion).", "Counting from the valence-band top, the study from r²SCAN's energies, in the same gap, has (0/−1) at 0.53 eV. That study's energy at a charge of 0 isn't plain r²SCAN's, whose self-interaction tends to spread a carrier. The trapped hole's energy is taken from its orbital, as calculated in the same structure without that carrier.", "At a charge of −1, it has 6 O at 2.14 to 2.34 Å, where Ti had 6 O at 1.94 to 1.97 Å, and lies 0.4 Å off the site. At a charge of 0, with one unpaired electron and 82% of the atoms' spin on two O, it has 6 O at 2.16 to 2.35 Å, where Ti had 6 O at 1.94 to 1.97 Å, and lies 0.4 Å off the site.", "With self-interaction taken out, the study in r²SCAN traps a hole 0.53 eV from the valence-band top, at a charge of 0. Methods can differ by half an eV or more on such a carrier, even on one structure."]}, "run_times": {"this_property": ["Our DFT code, r²SCAN single point (12 atoms, 72 k-points): 7 s on 4 vCPUs (Intel Xeon).", "Our DFT code, HSE06 single point with band energies (12 atoms, 90 k-points, bands at 1 k-point): 43 s on 16 vCPUs (Intel Xeon).", "Our DFT code, r²SCAN single point with band energies (12 atoms, 160 k-points, bands at 4 k-points): 13 s on 4 vCPUs (Intel Xeon).", "Our DFT code, r²SCAN DFPT Γ-point phonons, permittivity and Born charges with their ground state (12 atoms, 120 k-points, further k-points of its own for the field's response): 38 s on 16 vCPUs (AMD EPYC).", "Our DFT code, r²SCAN DFPT Γ-point phonons with their ground state (12 atoms, 480 k-points): 62 s on 16 vCPUs (AMD EPYC).", "pydefect, finite-size charge corrections, 21 runs: 2 to 4 s each on 4 vCPUs, summing to 52 s.", "Its runs, timed or not, include those on the perfect crystal, and the semilocal search for the defect's structures."]}}